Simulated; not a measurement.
{"formula": "CuAuGa2S4", "space_group": "I-4", "property": "Seebeck coefficient against doping and temperature", "of": {"carriers": "electrons"}, "method": {"name": "Boltzmann equation at a constant relaxation time, on r²SCAN's bands with spin–orbit coupling", "program": "The DFT code and BoltzTraP2 26.3.1", "known_error": "In our tests on 18 doped crystals with gaps under 1 eV in r²SCAN, it missed 76 measured coefficients by 24 μV/K in the median, and nine in ten by under 100."}, "notes": ["BoltzTraP2 interpolated the bands from 217 k-points that symmetry leaves distinct, and misses further points near the edges by about 1 meV.", "Each mass is that of one parabolic band with as many electrons and the same conductivity or Seebeck coefficient. Those are of the electrons alone, and count the undoped crystal's own among them.", "The values without an axis are for grains of all orientations side by side.", "While one sign of carrier conducts, the coefficient depends on how the relaxation time changes with energy, and not on its length. The second set of values has scattering in proportion to the density of states, which in doped crystals missed measurements by more, nearly always falling short, and sometimes had the wrong sign.", "The highest power factor is sought among the dopings of 10¹⁷ to 10²¹ per cm³ that give the coefficient the carriers' own sign, and leave the Fermi level within 0.5 eV of the gap.", "Doping only moves the Fermi level in the static crystal's bands, which is crude at 10²¹ per cm³. Phonon drag and polarons are left out, and whether the crystal can be so doped or so heated isn't calculated.", "The remaining notes are on the crystal's structure and ground state.", "r²SCAN puts Cu's and Ag's filled d levels too high, so such a compound's gap is typically 0.6 to 1.1 eV too narrow, and can close."], "caution": "Some of these results are doubtful; see the notes after them.", "values": {"net_doping_per_cm3": [1e+18, 1e+19, 1e+20, 1e+21], "seebeck_coefficient_microvolt_per_K": {"300 K": [-242, -89, -26, null], "600 K": [-335, -157, -52, null], "900 K": [-367, -208, -77, null]}, "seebeck_coefficient_with_scattering_by_density_of_states_microvolt_per_K": {"300 K": [-190, -50, -5, null], "600 K": [-274, -101, -11, null], "900 K": [-317, -143, -21, null]}, "seebeck_coefficient_by_axis_microvolt_per_K": {"a": {"300 K": [-243, -89, -26, null], "600 K": [-336, -157, -52, null], "900 K": [-368, -208, -77, null]}, "c": {"300 K": [-242, -88, -26, null], "600 K": [-334, -156, -52, null], "900 K": [-365, -207, -77, null]}}, "conductivity_over_relaxation_time_1e18_per_ohm_m_s": {"300 K": [0.19, 1.7, 11, null], "600 K": [0.17, 1.6, 11, null], "900 K": [0.17, 1.4, 11, null]}, "conductivity_over_relaxation_time_by_axis_1e18_per_ohm_m_s": {"a": {"300 K": [0.18, 1.7, 11, null], "600 K": [0.17, 1.5, 11, null], "900 K": [0.17, 1.4, 10, null]}, "c": {"300 K": [0.2, 1.7, 11, null], "600 K": [0.17, 1.6, 11, null], "900 K": [0.18, 1.5, 11, null]}}, "undoped_seebeck_coefficient_microvolt_per_K": {"600 K": -512, "900 K": -346}, "undoped_seebeck_coefficient_with_scattering_by_density_of_states_microvolt_per_K": {"600 K": -631, "900 K": -404}, "undoped_seebeck_coefficient_by_axis_microvolt_per_K": {"a": {"600 K": -524, "900 K": -352}, "c": {"600 K": -490, "900 K": -336}}, "undoped_conductivity_over_relaxation_time_1e18_per_ohm_m_s": {"600 K": 0.0028, "900 K": 0.067}, "undoped_conductivity_over_relaxation_time_by_axis_1e18_per_ohm_m_s": {"a": {"600 K": 0.0027, "900 K": 0.066}, "c": {"600 K": 0.0029, "900 K": 0.07}}, "undoped_carriers_of_each_sign_per_cm3": {"600 K": 1.4e+16, "900 K": 4e+17}, "fermi_level_above_the_conduction_band_bottom_eV": {"300 K": [0.0, 0.11, 0.41, null], "600 K": [-0.07, 0.08, 0.4, null], "900 K": [-0.15, 0.04, 0.39, null]}, "conductivity_mass_in_electron_masses": {"300 K": [0.15, 0.17, 0.25, null], "600 K": [0.17, 0.18, 0.26, null], "900 K": [0.19, 0.2, 0.27, null]}, "seebeck_mass_in_electron_masses": {"300 K": [0.14, 0.15, 0.19, null], "600 K": [0.15, 0.15, 0.19, null], "900 K": [0.15, 0.16, 0.19, null]}, "highest_power_factor_over_relaxation_time_1e10_W_per_m_K2_s": {"300 K": 1.4, "600 K": 3.9, "900 K": 7.1}, "doping_at_that_power_factor_per_cm3": {"300 K": 4e+18, "600 K": 1e+19, "900 K": 3e+19}, "seebeck_coefficient_at_that_power_factor_microvolt_per_K": {"300 K": -136, "600 K": -135, "900 K": -134}, "gap_of_these_bands_eV": 0.77}, "structure": {"cell": {"a": 5.471, "c": 10.604}, "sites": [["Cu", "2a", 0, 0, 0], ["Au", "2c", 0, 0.5, 0.25], ["Ga", "2b", 0, 0, 0.5], ["Ga", "2d", 0, 0.5, 0.75], ["S", "8g", 0.2348, 0.2662, 0.882]], "relaxed_in": "r²SCAN", "starting_structure": "a calculated one from the Open Quantum Materials Database"}, "ground_state": {"method": "r²SCAN", "program": "dft", "energy_above_hull_meV_per_atom": 60, "magnetic_order": "none"}, "notes_on_the_results": {"notes": ["The undoped crystal's own electrons and holes change the coefficient by 10 μV/K or more up to 10¹⁸ per cm³ at 900 K, and the second set's often at heavier doping and lower temperature too. Those values hang on the gap, and on giving electrons and holes the same relaxation time. r²SCAN usually makes a gap too narrow. HSE06 gives these bands a gap of 1.59 eV.", "The bands have a gap of 0.77 eV, against a gap of 0.81 eV without spin–orbit coupling.", "Within 0.3 eV of their bottom, the conduction bands have minima at Γ (one valley).", "The undoped values hang on the gap, and the coefficient above all on the assumption that electrons and holes have the same relaxation time. At 600 K they hold only for a perfect crystal, since a real one's defects can outnumber so few carriers. At 300 K the gap is too wide for the sums to give them.", "A null Seebeck coefficient at one doping is where the Fermi level would lie over 0.5 eV beyond the gap, which wasn't calculated."]}, "run_times": {"this_property": ["r²SCAN+SOC single point with band energies, 4 runs (8 atoms, 128 k-points): from 5 s (bands at 15 k-points) to 32 s (bands at 97 k-points) on 16 vCPUs, summing to 84 s.", "BoltzTraP2, band interpolation and Boltzmann transport (8 atoms, 12 bands, 217 irreducible k-points): 11 s on 4 vCPUs (AMD EPYC).", "BoltzTraP2, band interpolation and search for valleys (8 atoms, 12 bands, 217 irreducible k-points): 10 s on 4 vCPUs (AMD EPYC).", "Together these used 24 vCPU-minutes."]}}